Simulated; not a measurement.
{"formula": "MnFeGa", "space_group": "Pnma", "property": "relaxed structure and formation energy", "method": {"name": "r²SCAN", "program": "dft", "known_error": "On magnetic metals in our tests, it missed measured formation enthalpies by 0.08 eV per atom and volumes by 2% on average. Its competing phases and elements may have used any of our builds. Put on one zero, their energies agreed within 0.13 meV per atom in nine of ten, but about one magnetic run in fifty ended in another state."}, "notes": ["A learned potential took the relaxation's first steps, and DFT finished it. No distortion of lower symmetry was looked for, except any that an order of spins or orbitals brings, so the crystal may be unstable against one.", "The hull is built from a list of measured and predicted phases of these elements, in the same method. Most of those were relaxed by a learned potential and then loosely by DFT, which in a few left the potential's cell as it was.", "In our tests the cohesive energies of 22 transition metals missed by 0.4 eV per atom on average, and a compound carries its elements' errors in proportion.", "The states at the Fermi level are averaged over about 0.1 eV.", "The formation energy is relative to antiferromagnetic δ-Mn (lower in r²SCAN than its usual form), ferromagnetic bcc Fe and α-Ga.", "r²SCAN puts the magnetic metals Cr, Fe and Co too low in energy beside many of their compounds, so one that has been made can seem unstable, most of all where that element is among its competing phases. In our tests, the formation energies of CoSb, Co₂P, Zr₂Co, HfCo₂, FeGe, FeSi and Cr₃Si lay about 0.1 to 0.2 eV per atom above measured ones, but those of Pt's alloys with Cr or Fe (CrPt₃, FePt, FePt₃ and Fe₃Pt) lay about as far below.", "r²SCAN can give a metal moments that are too large, or that the real one lacks, and can choose the wrong order.", "r²SCAN's large moments on Mn made several metals' volumes over 5% too large in our tests."], "values": {"formation_energy_eV_per_atom": -0.105, "energy_above_hull_meV_per_atom": 68, "cohesive_energy_eV_per_atom": 3.68, "band_gap_eV": 0.0, "states_at_fermi_level_per_eV_per_atom": 0.51, "unenhanced_sommerfeld_coefficient_mJ_per_K2_per_mol_of_atoms": 1.21, "density_g_per_cm3": 7.62, "volume_Å3_per_atom": 13.12, "magnetic_order": "antiferromagnetic", "kind_of_order_is_decided_in_this_method": true, "net_moment_μB_per_formula_unit": 0.0, "dimensions_of_bonding": 3, "is_polar": false, "nearest_neighbours_Å": {"Fe–Ga": 2.43, "Mn–Fe": 2.58}, "neighbours": {"Mn": "6 Fe at 2.58 to 2.97 Å, 2 Mn at 2.59 Å and 6 Ga at 2.72 to 2.79 Å", "Fe": "5 Ga at 2.43 to 2.65 Å and 6 Mn at 2.58 to 2.97 Å", "Ga": "5 Fe at 2.43 to 2.65 Å and 6 Mn at 2.72 to 2.79 Å"}, "shortest_distances_of_other_pairs_Å": {"Fe–Fe": 3.24, "Ga–Ga": 3.32}, "lowest_mixture_of_other_formulas": [{"formula": "Fe3Ga", "space_group": "Pm-3m", "share_of_atoms": 0.444, "formation_energy_eV_per_atom": -0.126, "structure_is_from": "the Materials Project"}, {"formula": "MnGa", "space_group": "P4/mmm", "share_of_atoms": 0.333, "formation_energy_eV_per_atom": -0.236, "structure_is_from": "the Materials Project"}, {"formula": "Mn3Ga", "space_group": "I4/mmm", "share_of_atoms": 0.222, "formation_energy_eV_per_atom": -0.172, "structure_is_from": "the Materials Project"}], "energy_above_that_mixture_meV_per_atom": 68}, "structure": {"cell": {"a": 5.172, "b": 4.162, "c": 7.314}, "sites": [["Mn", "4c", 0.0086, 0.25, 0.2395], ["Fe", "4c", 0.2076, 0.25, 0.9153], ["Ga", "4c", 0.22, 0.25, 0.5833]], "relaxed_in": "r²SCAN", "before_relaxation": {"source": "a calculated one from the Alexandria database", "space_group": "Pnma", "cell": {"a": 5.15, "b": 3.981, "c": 7.391}, "sites": [["Mn", "4c", 0.038, 0.25, 0.2439], ["Fe", "4c", 0.1768, 0.25, 0.9104], ["Ga", "4c", 0.1887, 0.25, 0.5815]]}}, "notes_on_the_results": {"notes": ["Another structure of this formula, one from OQMD in space group Pnma too but with its atoms arranged differently, lies 55 meV per atom below the crystal. That structure has a formation energy of −0.160 eV per atom and 13.2 Å³ per atom, and is listed with 12 atoms in its primitive cell. On its own mesh of k-points, that structure's gap is zero in r²SCAN."]}, "run_times": {"relaxation_and_ground_state": ["The learned potential PET-OMat, first guess at the structure, which DFT may not use (12 atoms): 12 s on 4 vCPUs (AMD EPYC).", "r²SCAN single point, 14 runs (12 atoms, spin-polarised): from 23 s (72 k-points) to 76 s (210 k-points, light settings) on 4 vCPUs (Intel Xeon), summing to 11 min.", "r²SCAN single point, 46 runs (spin-polarised): from 8 s to 28 s (both of those: 12 atoms, 210 k-points, light settings) on 16 vCPUs, summing to 13 min.", "r²SCAN relaxation, 4 runs (spin-polarised): from 21 s (12 atoms, 280 k-points, 8 steps) to 2.3 min (24 atoms, 128 k-points, 11 steps) on 16 vCPUs, summing to 4.6 min.", "r²SCAN single point with band energies (12 atoms, 560 k-points, bands at 395 k-points, spin-polarised): 62 s on 16 vCPUs (Intel Xeon).", "Together these used 5.8 vCPU-hours."]}}